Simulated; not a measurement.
{"material": "P-6m2 TaN(10-10) on Pnma TiSi(110)", "family": "joints between two conductors", "design": {"substrate": "TiSi", "film": "TaN P-6m2", "fit": 1}, "method": "One abrupt interface between two stoichiometric slabs in vacuum, at 0 K, with the film strained to the substrate. Indices are on the axes of each space group's standard setting. Each crystal was relaxed beforehand in r²SCAN+rVV10 in VASP. The learned potential PET-MAD ranked its faces and endings, and with D3 chose the arrangement, and but for magnetic metals and some other magnets set the film's thinning and inner displacements and each slab's far face, which DFT holds as they are. r²SCAN+rVV10 in our DFT code (PAW, 480 eV, dipole correction) relaxed up to 6 Å on each side of the interface, and the same atoms of each slab alone, for up to three pairs of endings. The values are those of the pair with the highest work of separation less the cost of its two cuts, which is the potential's less what the bare slabs gain in DFT.", "check_against_measurements": {"summary": "The works were compared with published values for 30 pairs. The 6 pairs of solid elements, whose values rest on estimated surface energies, were 0.27 J/m² off (root mean square), but the 24 of a metal on a carbide, nitride or boride, mostly measured as liquid drops and then raised by 28% (the median by which the solid metals' calculated surface energies exceed their liquids' measured surface tensions), were 1.3 J/m² too high on average, and their differences hardly beat predicting none (1.15 against 1.26 J/m²). The work functions of 41 faces, nearly all of elements, were 0.31 eV off, and 0.11 eV too low on average. Works between other compounds, and the distance, are unchecked. About a fifth of the library was added after this comparison: most of its magnets, ordered alloys and semimetals, every crystal of over 24 atoms, and those with Pr, Nd or a noble gas.", "properties": {"work of separation": {"bar": "missed, with an error in a change of 1.18 J/m², against a bar of 0.45 and 1.44 for predicting no change", "least_change_taken_as_resolved": "1.45 J/m²"}, "contact potential": {"bar": "missed, with an error in a change of 0.41 eV, against a bar of 0.30 and 0.82 for predicting no change", "least_change_taken_as_resolved": "0.45 eV"}}}, "warnings": ["Nothing tests how far the two crystals would react in time, or whether this interface could be grown. Other faces, endings or oxygen contents can give very different values."], "caution": "Some of these results are doubtful; see the notes after them.", "substrate": {"formula": "TiSi", "space_group": "Pnma", "lattice_lengths_A": [6.5, 3.627, 4.988], "face": "(110)", "cells_in_the_ending": 1, "outer_planes_before_relaxing": "Si, Ti at 0.4 Å, Ti at 0.9 Å, Si₂ at 1.4 Å (the cut goes through a plane of Si₂, and leaves it partly filled, with Si)", "on_the_relaxed_bare_face": "each element's outermost atom lies at a depth of 0.0 Å for Si and 0.6 Å for Ti", "bare_work_function_eV": 4.38}, "film": {"formula": "TaN", "space_group": "P-6m2", "lattice_lengths_A": [2.931, 2.931, 2.881], "face": "(10-10)", "cells_in_the_ending": 1, "outer_planes_before_relaxing": "N, Ta at 0.8 Å, N at 2.5 Å", "on_the_relaxed_bare_face": "each element's outermost atom lies at a depth of 0.0 Å for N and 0.6 Å for Ta", "note": "The lattice lengths are the unstrained crystal's, and the bare levels the strained film's.", "bare_work_function_eV": 5.4}, "fit": "9 cells of TaN(10-10) on 2 of TiSi(110), with [1-219] along [1-11], in 74.3 Å² and 154 atoms; the film is strained by +2.8% and −4.9% in the plane and +0.5% along its normal", "values": {"work_of_separation_J_per_m2": 2.18, "shortest_distance_across_A": 1.76, "contact_potential_eV": 1.03}, "standard_errors": {}, "definitions": {"work_of_separation_J_per_m2": "The energy to part the interface into two relaxed slabs, with the film still strained.", "shortest_distance_across_A": "The shortest distance between an atom of the substrate and one of the film.", "contact_potential_eV": "The film's work function less the substrate's, on the bare faces that join."}, "search": ["the learned potential PET-MAD, with D3's dispersion, relaxed 32 placings of 2 pairs of endings, and has a work of separation of 2.38 J/m² for this one", "TiSi ends, before relaxing and in one cell of its face, in Si, Ti at 0.4 Å, Ti at 0.9 Å, Si₂ at 1.4 Å (the cut goes through a plane of Si₂, and leaves it partly filled, with Si)", "TaN ends, before relaxing and in one cell of its face, in N, Ta at 0.8 Å, N at 2.5 Å"], "other_endings": ["in the same DFT with TiSi ending in Ti, Si₂ at 0.6 Å, Ti at 1.1 Å, Ti at 1.6 Å, which ranks 0.19 J/m² behind: contact potential +1.29 eV and work of separation 1.93 J/m², with a bare work function of 4.12 eV for TiSi and N–Si nearest across (its joined cell's furthest atom, of Ti, moved 0.42 Å)"], "bonding": "shortest distance across 1.76 Å (N–Si, the film's atom first); contacts within 1.17 times their covalent radii and 0.7 Å of both atoms' shortest: N–Si 2.7 per nm² at 1.76–1.84 Å, N–Ti 6.7 per nm² at 1.98–2.38 Å", "structure": {"cell_A": [[4.988, 7.443, 0.0], [-4.988, 7.443, 0.0], [0.0, 0.0, 38.4]], "symbols": "Si Ti Ti Si Si Ti Ti Si Si Ti Ti Si Si Ti Ti Si Si Ti Ti Si Si Ti Ti Si Si Ti Ti Si Si Ti Ti Si Si Ti Ti Si Si Ti Ti Si Si Ti Ti Si Si Ti Ti Si Si Ti Ti Si Si Ti Ti Si Si Ti Ti Si Si Ti Ti Si Ta N Ta N Ta N Ta N Ta N Ta N Ta N Ta N Ta N Ta N Ta N Ta N Ta N Ta N Ta N Ta N Ta N Ta N Ta N Ta N Ta N Ta N Ta N Ta N Ta N Ta N Ta N Ta N Ta N Ta N Ta N Ta N Ta N Ta N Ta N Ta N Ta N Ta N Ta N Ta N Ta N Ta N Ta N Ta N Ta N", "substrate_atoms": 64, "positions_from_the_learned_potential_A": [[-3.15, 8.05, 6.88], [4.35, 7.46, 7.49], [0.6, 2.75, 7.99], [-1.85, 9.59, 8.08], [0.63, 5.26, 8.35], [-1.9, 11.95, 9.01], [1.85, 7.36, 9.4], [4.27, 6.59, 9.82], [-3.17, 9.81, 10.13], [-0.63, 9.07, 10.5], [0.65, 4.51, 10.94], [-1.76, 11.19, 11.41], [0.73, 6.96, 11.68], [3.13, 6.2, 12.1], [-3.13, 9.07, 12.55], [-0.72, 8.32, 12.97], [1.77, 4.1, 13.24], [-0.64, 10.8, 13.66], [0.63, 6.22, 14.1], [3.23, 5.46, 14.53], [0.72, 1.25, 14.81], [-1.85, 7.91, 15.24], [1.86, 3.37, 15.69], [-0.73, 10.02, 16.17], [1.76, 5.85, 16.32], [-0.65, 12.47, 16.85], [-4.36, 7.92, 17.18], [3.06, 7.27, 17.67], [0.73, 2.86, 17.99], [-1.84, 9.72, 18.59], [1.92, 5.06, 18.69], [-0.26, 13.86, 19.0], [1.84, 8.05, 6.88], [-0.64, 7.46, 7.49], [0.6, 10.19, 7.99], [3.13, 9.59, 8.08], [0.63, 12.7, 8.35], [-1.9, 4.51, 9.01], [-3.14, 7.36, 9.4], [-0.72, 6.59, 9.82], [1.82, 9.81, 10.13], [-0.63, 1.62, 10.5], [0.65, 11.95, 10.94], [-1.76, 3.75, 11.41], [-4.26, 6.96, 11.68], [-1.86, 6.2, 12.1], [1.85, 9.07, 12.55], [4.27, 8.32, 12.97], [1.77, 11.54, 13.24], [-0.64, 3.35, 13.66], [0.64, 13.67, 14.12], [-1.78, 5.47, 14.52], [0.71, 8.68, 14.83], [3.13, 7.93, 15.22], [1.84, 10.81, 15.72], [-0.73, 2.61, 16.13], [-3.18, 5.84, 16.38], [-0.62, 5.1, 16.74], [0.61, 7.94, 17.28], [-1.83, 7.23, 17.81], [0.66, 10.38, 18.03], [3.04, 9.65, 18.52], [-3.1, 5.05, 18.83], [-0.61, 4.43, 19.1], [-3.69, 6.43, 31.52], [4.34, 6.84, 30.68], [-4.52, 7.66, 28.99], [3.51, 8.07, 28.13], [-3.69, 6.42, 26.44], [4.35, 6.83, 25.59], [-4.52, 7.66, 23.9], [3.52, 8.08, 23.03], [-0.33, 1.45, 21.33], [4.34, 6.82, 20.67], [-2.03, 3.95, 31.52], [1.02, 11.8, 30.68], [-2.86, 5.18, 28.99], [0.19, 13.04, 28.13], [-2.03, 3.94, 26.44], [1.02, 11.79, 25.59], [-2.86, 5.18, 23.91], [0.19, 13.02, 23.06], [-3.67, 6.42, 21.37], [1.05, 11.82, 20.65], [-0.36, 1.46, 31.52], [2.68, 9.32, 30.68], [-1.2, 2.7, 28.99], [1.85, 10.55, 28.13], [-0.36, 1.46, 26.44], [2.69, 9.31, 25.59], [-1.19, 2.69, 23.9], [1.85, 10.53, 23.04], [-2.04, 3.93, 21.38], [2.75, 9.3, 20.52], [-0.92, 12.22, 31.52], [2.13, 5.18, 30.68], [3.24, 6.01, 28.99], [1.3, 6.42, 28.13], [-0.92, 12.21, 26.44], [2.13, 5.18, 25.59], [3.25, 6.0, 23.88], [1.31, 6.43, 23.05], [2.38, 7.27, 21.31], [2.14, 5.2, 20.64], [0.74, 9.73, 31.52], [-1.2, 10.15, 30.68], [-0.09, 10.97, 28.99], [-2.03, 11.38, 28.13], [0.74, 9.73, 26.44], [-1.19, 10.14, 25.59], [-0.08, 10.96, 23.87], [-2.02, 11.37, 23.03], [-0.91, 12.18, 21.33], [-1.21, 10.11, 20.53], [2.41, 7.25, 31.52], [0.46, 7.66, 30.68], [1.58, 8.49, 28.99], [-0.37, 8.9, 28.13], [2.41, 7.25, 26.44], [0.47, 7.66, 25.59], [1.58, 8.49, 23.87], [-0.36, 8.9, 23.01], [0.75, 9.7, 21.21], [0.48, 7.63, 20.6], [-1.47, 8.08, 31.52], [-3.42, 8.49, 30.68], [-2.3, 9.32, 28.99], [0.74, 2.28, 28.13], [-1.47, 8.07, 26.44], [-3.41, 8.49, 25.59], [-2.3, 9.31, 23.88], [0.74, 2.28, 23.06], [1.86, 3.09, 21.31], [-3.39, 8.51, 20.62], [0.19, 5.6, 31.52], [-1.75, 6.01, 30.68], [-0.64, 6.84, 28.99], [-2.58, 7.25, 28.13], [0.19, 5.59, 26.44], [-1.75, 6.0, 25.59], [-0.64, 6.84, 23.89], [-2.57, 7.25, 23.06], [-1.46, 8.05, 21.28], [-1.79, 5.94, 20.57], [1.85, 3.12, 31.52], [-0.09, 3.53, 30.68], [1.02, 4.35, 28.99], [-0.92, 4.77, 28.13], [1.85, 3.11, 26.44], [-0.09, 3.52, 25.59], [1.03, 4.35, 23.89], [-0.92, 4.77, 23.08], [0.19, 5.62, 21.36], [-0.11, 3.56, 20.67]], "relaxed_positions_A": [[-3.15, 8.05, 6.88], [4.35, 7.46, 7.49], [0.6, 2.75, 7.99], [-1.85, 9.59, 8.08], [0.63, 5.26, 8.35], [-1.9, 11.95, 9.01], [1.85, 7.36, 9.4], [4.27, 6.59, 9.82], [-3.17, 9.81, 10.13], [-0.63, 9.07, 10.5], [0.65, 4.51, 10.94], [-1.76, 11.19, 11.41], [0.73, 6.96, 11.68], [3.13, 6.2, 12.1], [-3.13, 9.07, 12.55], [-0.72, 8.32, 12.97], [1.77, 4.1, 13.24], [-0.64, 10.8, 13.66], [0.63, 6.23, 14.12], [3.23, 5.47, 14.55], [0.72, 1.26, 14.8], [-1.85, 7.94, 15.25], [1.85, 3.39, 15.7], [-0.73, 10.05, 16.19], [1.75, 5.87, 16.36], [-0.65, 12.52, 16.88], [-4.35, 7.95, 17.2], [3.09, 7.28, 17.7], [0.77, 2.85, 18.02], [-1.81, 9.71, 18.63], [1.95, 5.06, 18.72], [-0.21, 13.92, 19.06], [1.84, 8.05, 6.88], [-0.64, 7.46, 7.49], [0.6, 10.19, 7.99], [3.13, 9.59, 8.08], [0.63, 12.7, 8.35], [-1.9, 4.51, 9.01], [-3.14, 7.36, 9.4], [-0.72, 6.59, 9.82], [1.82, 9.81, 10.13], [-0.63, 1.62, 10.5], [0.65, 11.95, 10.94], [-1.76, 3.75, 11.41], [-4.26, 6.96, 11.68], [-1.86, 6.2, 12.1], [1.85, 9.07, 12.55], [4.27, 8.32, 12.97], [1.77, 11.54, 13.24], [-0.64, 3.35, 13.66], [0.64, 13.67, 14.13], [-1.78, 5.48, 14.54], [0.71, 8.71, 14.82], [3.13, 7.95, 15.24], [1.85, 10.83, 15.73], [-0.73, 2.63, 16.15], [-3.18, 5.87, 16.4], [-0.63, 5.12, 16.78], [0.63, 7.99, 17.28], [-1.82, 7.25, 17.83], [0.66, 10.45, 18.06], [3.04, 9.67, 18.54], [-3.06, 5.1, 18.88], [-0.58, 4.37, 19.16], [-3.69, 6.45, 31.59], [4.34, 6.86, 30.74], [-4.52, 7.69, 29.05], [3.51, 8.1, 28.2], [-3.69, 6.44, 26.51], [4.35, 6.86, 25.65], [-4.52, 7.69, 23.96], [3.52, 8.1, 23.08], [-0.34, 1.48, 21.39], [4.33, 6.84, 20.72], [-2.03, 3.97, 31.59], [1.02, 11.83, 30.74], [-2.86, 5.21, 29.05], [0.19, 13.06, 28.2], [-2.03, 3.96, 26.51], [1.02, 11.82, 25.65], [-2.86, 5.2, 23.97], [0.19, 13.05, 23.11], [-3.67, 6.45, 21.43], [1.04, 11.84, 20.72], [-0.36, 1.49, 31.59], [2.68, 9.34, 30.74], [-1.2, 2.73, 29.05], [1.85, 10.58, 28.2], [-0.36, 1.48, 26.51], [2.68, 9.34, 25.65], [-1.19, 2.72, 23.96], [1.84, 10.56, 23.09], [-2.05, 3.96, 21.45], [2.72, 9.33, 20.59], [-0.92, 12.24, 31.59], [2.13, 5.21, 30.74], [3.24, 6.03, 29.05], [1.3, 6.45, 28.2], [-0.92, 12.23, 26.51], [2.13, 5.2, 25.65], [3.24, 6.03, 23.95], [1.31, 6.45, 23.1], [2.38, 7.29, 21.37], [2.14, 5.22, 20.69], [0.74, 9.76, 31.59], [-1.2, 10.17, 30.74], [-0.09, 11.0, 29.05], [-2.03, 11.41, 28.2], [0.74, 9.75, 26.51], [-1.19, 10.17, 25.65], [-0.08, 10.99, 23.94], [-2.02, 11.4, 23.08], [-0.91, 12.21, 21.39], [-1.21, 10.14, 20.61], [2.41, 7.28, 31.59], [0.46, 7.69, 30.74], [1.58, 8.52, 29.05], [-0.37, 8.93, 28.2], [2.41, 7.27, 26.51], [0.47, 7.68, 25.65], [1.57, 8.51, 23.94], [-0.36, 8.93, 23.07], [0.74, 9.73, 21.3], [0.46, 7.67, 20.7], [-1.47, 8.11, 31.59], [-3.42, 8.52, 30.74], [-2.3, 9.34, 29.05], [0.74, 2.31, 28.2], [-1.47, 8.1, 26.51], [-3.41, 8.51, 25.65], [-2.3, 9.34, 23.95], [0.74, 2.31, 23.11], [1.86, 3.12, 21.38], [-3.39, 8.55, 20.71], [0.19, 5.63, 31.59], [-1.75, 6.04, 30.74], [-0.64, 6.86, 29.05], [-2.58, 7.27, 28.2], [0.19, 5.62, 26.51], [-1.75, 6.03, 25.65], [-0.64, 6.86, 23.96], [-2.58, 7.28, 23.11], [-1.47, 8.08, 21.36], [-1.79, 5.98, 20.69], [1.85, 3.14, 31.59], [-0.09, 3.56, 30.74], [1.02, 4.38, 29.05], [-0.92, 4.79, 28.2], [1.85, 3.14, 26.51], [-0.09, 3.55, 25.65], [1.03, 4.38, 23.96], [-0.92, 4.8, 23.12], [0.19, 5.65, 21.42], [-0.11, 3.59, 20.75]], "largest_force_eV_per_A": 0.039}, "notes_on_the_results": {"warnings": ["The joined cell has rearranged, moving an atom of Si in TiSi by 2.1 Å, and another search could end elsewhere."]}, "run_times": ["structure search with the learned potential PET-MAD and D3 (154 atoms): 232 s on 16 vCPUs (Intel Xeon).", "r²SCAN+rVV10 relaxation of a slab in our DFT code, 5 runs (64 to 154 atoms): 28 to 441 s each on 16 vCPUs (AMD EPYC, Intel Xeon).", "r²SCAN+rVV10 single point of a slab in our DFT code, 5 runs (64 to 154 atoms): 30 to 298 s each on 16 vCPUs (AMD EPYC, Intel Xeon)."]}